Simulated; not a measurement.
{"formula": "Zr5Fe3", "space_group": "P4/mmm", "property": "magnetic ground state among collinear orders", "method": {"name": "r²SCAN", "program": "dft", "known_error": "On metals of V to Ni other than oxides and halides in our tests, it told rightly whether a magnet has a net moment or is an antiferromagnet in 82 of 96, made strong magnets' net moments 14% too large on average, and gave moments to 13 of 22 that have no magnetic order. Its competing phases and elements may have used any of our builds. Put on one zero, their energies agreed within 0.13 meV per atom in nine of ten, but about one magnetic run in fifty ended in another state."}, "notes": ["The moments are spins alone, and a site's is that within a sphere whose radius is about 0.4 of its atom's shortest bond.", "A label such as Zr1 counts that element's sites, in the structure's order.", "Moments that are too large can reverse the polarisation's sign, as they do in iron.", "r²SCAN puts the magnetic metals Cr, Fe and Co too low in energy beside many of their compounds, so one that has been made can seem unstable, most of all where that element is among its competing phases.", "In our tests r²SCAN made most magnetic metals' net moments too large, a few by over half. A weak moment can be several times too large, and even a large one may not be real."], "caution": "Some of these results are doubtful; see the notes after them.", "structure": {"cell": {"a": 3.228, "c": 14.031}, "sites": [["Zr", "1a", 0, 0, 0], ["Zr", "2g", 0, 0, 0.2254], ["Zr", "2h", 0.5, 0.5, 0.3878], ["Fe", "1b", 0, 0, 0.5], ["Fe", "2h", 0.5, 0.5, 0.1164]], "relaxed_in": "r²SCAN", "starting_structure": "a guess, made by putting other elements into a known structure and scaling its cell"}, "values": {"magnetic_order": "ferrimagnetic", "kind_of_order_is_decided_in_this_method": true, "net_moment_μB_per_formula_unit": 3.97, "magnetisation_T": 0.32, "site_moments_μB": {"Zr1": -0.54, "Zr2": -0.13, "Zr3": -0.1, "Fe1": 1.94, "Fe2": 1.87}, "spin_polarisation_at_fermi_level_percent": -36, "list_of_orders": [{"order": "parallel spins on Fe1 and Fe2 with Zr1 opposed", "energy_meV_per_magnetic_atom": 0}, {"order": "spins opposed in none of the Fe1–Fe1 pairs at 3.23 Å, all of the Fe2–Fe2 pairs at 3.27 Å and none of the Fe1–Fe2 pairs at 5.85 Å", "energy_meV_per_magnetic_atom": 10.3}, {"order": "spins opposed in none of the Fe1–Fe1 pairs at 3.23 Å, all of the Fe2–Fe2 pairs at 3.27 Å and half of the Fe1–Fe2 pairs at 5.85 Å", "energy_meV_per_magnetic_atom": 29}, {"order": "spins opposed in all of the Fe1–Fe1 pairs at 3.23 Å, none of the Fe2–Fe2 pairs at 3.27 Å and half of the Fe1–Fe2 pairs at 5.85 Å (1.3 μB on Fe)", "energy_meV_per_magnetic_atom": 182}]}, "ground_state": {"method": "r²SCAN", "program": "dft", "energy_above_hull_meV_per_atom": 115}, "notes_on_the_results": {"notes": ["By their coarse meshes of k-points, the list's energies can be several meV off.", "The polarisation is averaged over about 0.1 eV, and is negative since it favours the minority spin.", "This is the lowest state found from 18 collinear starts. The list's distances and energies, per Fe, are from rougher runs with fewer k-points, on the structure relaxed from parallel spins. With the two compared states relaxed and with the full k-points, the best other state whose large spins aren't parallel lies 7.5 meV per Fe higher. The list leaves out further states, from +41 up."]}}